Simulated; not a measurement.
{"subject": "Diffusion of one Ag adatom on Mo(211)", "series": ["Adatoms on Mo(211), in which the adatom changes", "Ag adatoms on metals' bcc (211) faces, in which the substrate's metal changes"], "substrate": "The cell has Mo₈₄ and one adatom, in 10.89 × 13.34 Å at 90°, and is 23.2 Å high. It was cut from the bcc crystal (a = 3.143 Å in r²SCAN+rVV10), with close-packed rows along x, and its lowest 36 atoms are held. The clean slab was relaxed in each semilocal method, also from one random shake, which found nothing lower by over 0.02 eV. No other reconstruction was tried, whatever the real face does.", "method": {"r²SCAN+rVV10": "Plane-wave PAW in the DFT code, with a cutoff of 450 eV (the middle of a smooth one), 3 × 3 k-points centred on Γ, Gaussian smearing of 0.15 eV extrapolated to zero, and a dipole correction. Sites and saddles were run without spin, unless a test of each found a lower magnetic state. Each site and saddle is converged to 0.03 eV/Å on DFT's own forces, and each saddle's DFT curvature along its path is negative or nearly zero, unless a doubt says otherwise. Forces had an SCF tolerance of 1e-6 eV an atom, which is looser than the default. Each energy had the default, and the program's search for lower electronic states. In a magnetic slab that search keeps the order of the slab's moments.", "PBEsol": "Converged in the same way at its own lattice constant (-0.4%), with a cutoff of 420 eV. Its points began at r²SCAN+rVV10's, and it had no search of its own for other sites or paths.", "RPBE": "Converged in the same way at its own lattice constant (+1.0%), with a cutoff of 420 eV. Its points began at r²SCAN+rVV10's, and it had no search of its own for other sites or paths.", "search": "The learned potential PET-MAD-S v1.6.0 and then PET-OMat-S v1.0.0, corrected to this case's 16 r²SCAN+rVV10 points, proposed the structures. From 9 unlike places it found 2 sites and traced 3 paths between sites, and 4 exchanges with one surface atom, of which DFT followed the lowest if it came within about 0.6 eV of the hops. Every energy here is DFT's, but which sites a saddle joins, and the stability of each point in other directions, rest on that corrected potential. An exchange that DFT didn't follow can still end far below the adatom's lowest site.", "left_out": "The energies have no zero-point or thermal part, and no spin–orbit coupling. The cell is neutral, and the surface has no defects but those named."}, "known_errors": ["Against 87 measured barriers on flat faces, mostly of metals, r²SCAN+rVV10's median error is 26% (0.08 eV), more often too high than too low, which misses our mark of 20%. Between cases that share an adatom or a substrate and differ by over 0.1 eV, it has the right order in 169 of 186 pairs, with a mean error of 47% of the mean difference. The measurements have errors too, and those of different laboratories sometimes differ severalfold. On the 67 that all three have, the median errors are 25% in r²SCAN+rVV10, 26% in PBEsol and 19% in RPBE.", "Against 26 measured adsorption energies of metal atoms, nearly all on metals, r²SCAN+rVV10's median error is 26% (0.53 eV; always guessing the measured median gives 15%), and it binds too strongly in 21. That misses our mark of 10%.", "A harder search from other starts, begun on another potential, was made for 24 random cases of this sort. It changed none of 31 barriers by over 0.03 eV, and 2 more had a value in only one of the searches. Rearranged structures are only met by chance, and it met one over 0.1 eV below the usual search's lowest in 1 of those cases. In one its lowest site was 1.6 eV (20%) higher.", "In 15 random cases on flat metals, two more layers with a finer k-mesh and more vacuum changed barriers by a mean of 0.01 eV (2% of their mean size) and at most 0.03 eV, and adsorption energies by a mean of 0.04 eV (1% or less of their mean size) and at most 0.14 eV. In 1 case the larger cell gave no barrier. In one more the two cells' lowest sites were unlike structures, 2.8 eV apart.", "In 11 random cases on flat metals, a wider cell changed barriers by a mean of 0.01 eV (3% of their mean size) and at most 0.07 eV, and adsorption energies by a mean of 0.04 eV (1% of their mean size) and at most 0.11 eV. In one more the two cells' lowest sites were unlike structures, 1.1 eV apart."], "meanings": "An adsorption energy is from the clean slab and the free atom, and is negative where the atom binds. A barrier for hopping is the highest saddle on the lowest route that was found from the adatom's lowest site to a copy of it, less that site's energy. A structure counts as rearranged, and not as a site, if an atom of the slab has left its place, or if the adatom lies over 2 Å below where it would touch the slab from above (by covalent radii).", "doubts": ["Some of these results are doubtful; see the notes after them."], "energies_eV": {"barrier for hopping, in the easiest direction": {"r²SCAN+rVV10": 0.218, "PBEsol": 0.211, "RPBE": 0.169}, "barrier for hopping, in any other direction": {"r²SCAN+rVV10": 0.878, "PBEsol": 0.895, "RPBE": 0.609}, "adsorption energy": {"r²SCAN+rVV10": -3.387, "PBEsol": -3.384, "RPBE": -2.456}}, "agreement_between_methods": ["The barrier for hopping spans 0.049 eV among these 3 methods, or 25% of their mean size.", "The adsorption energy spans 0.931 eV among these 3 methods, or 30% of their mean size.", "They agree on the sign of each energy that more than one of them gives."], "rates_per_second": {"about": "At 25, 100, 250 and 400 °C, for crossing one copy of that saddle from the site that its barrier counts from, by transition-state theory with no tunnelling or recrossing. Every method takes r²SCAN+rVV10's prefactors, which treat the adatom alone, on a held slab, as a quantum harmonic oscillator. The prefactors haven't been checked against measurements, and an error of 0.1 eV in a barrier changes a rate 49-fold at 25 °C and 5.6-fold at 400 °C.", "hopping, in the easiest direction": {"prefactor": "1.1e12, 1.1e12, 1.1e12, 1.1e12 (from vibrations of 1.3, 2.4 and 3.7 THz at the site, and 2.8 and 3.7 THz across the saddle)", "note": "The barrier is under 3 kT from 400 °C in RPBE. The motion is then no longer by separate hops, and the rate is only a scale.", "r²SCAN+rVV10": "2.3e8, 1.3e9, 8.9e9, 2.6e10", "PBEsol": "3.1e8, 1.6e9, 1.0e10, 3.0e10", "RPBE": "1.6e9, 5.9e9, 2.7e10, 6.1e10", "fastest_over_slowest": "6.7, 4.6, 3, 2.3"}, "hopping, in any other direction": {"prefactor": "1.6e12, 1.6e12, 1.5e12, 1.5e12 (from vibrations of 1.3, 2.4 and 3.7 THz at the site, and 2.0 and 3.8 THz across the saddle)", "r²SCAN+rVV10": "2.2e-3, 2.1e0, 5.4e3, 4.1e5", "PBEsol": "1.2e-3, 1.3e0, 3.7e3, 3.1e5", "RPBE": "7.9e1, 9.2e3, 2.1e6, 4.3e7", "fastest_over_slowest": "6.8e4, 7.3e3, 5.7e2, 1.4e2"}}, "routes_in_r²SCAN+rVV10": {"barrier for hopping, in the easiest direction": "The route runs along the close-packed rows. On the corrected potential the route has 1 move, of 2.7 Å, and advances by (2.7, 0.0) Å.", "barrier for hopping, in any other direction": "The route runs across the close-packed rows. On the corrected potential the route has 2 moves, of 2.6 and 2.2 Å, and advances by (0.0, 4.4) Å."}, "sites_and_saddles_in_r²SCAN+rVV10": {"lowest site": {"nearest_neighbours_A": "1 Mo at 2.72, 2 Mo at 2.89, 2 Mo at 3.13, 1 Mo at 3.22", "height_over_the_clean_slab's_outermost_atom_A": 1.48, "most_displaced_atom_of_the_slab": "Mo, by 0.04 Å", "adatom's_Bader_charge_e": -0.35, "adatom's_Hirshfeld_moment_muB": 0.01, "cell's_moment_muB": 0.37, "change_in_the_work_function_eV": 0.01, "atoms_around_the_adatom_A": "Ag 0.00 0.00 0.00; Mo 0.77 0.00 -2.61; Mo -1.03 2.26 -1.48; Mo -1.03 -2.26 -1.48; Mo 1.68 -2.20 -1.46; Mo 1.68 2.20 -1.46; Mo -1.97 0.00 -2.54"}, "saddle of the hop in the easiest direction": {"energy_over_the_lowest_site_eV": 0.218, "nearest_neighbours_A": "1 Mo at 2.76, 2 Mo at 2.78", "height_over_the_clean_slab's_outermost_atom_A": 1.56, "most_displaced_atom_of_the_slab": "Mo, by 0.06 Å", "adatom's_Bader_charge_e": -0.29, "adatom's_Hirshfeld_moment_muB": 0.01, "cell's_moment_muB": 0.25, "change_in_the_work_function_eV": -0.02, "adatom's_rough_share_of_the_motion_along_the_path": 0.98, "atoms_around_the_adatom_A": "Ag 0.00 0.00 0.00; Mo -0.73 0.00 -2.67; Mo 0.26 2.28 -1.58; Mo 0.26 -2.28 -1.58; Mo 2.02 0.00 -2.64; Mo -2.45 2.22 -1.54; Mo -2.45 -2.22 -1.54; Mo 2.94 2.22 -1.54; Mo 2.94 -2.22 -1.54"}, "saddle of the hop in another direction": {"energy_over_the_lowest_site_eV": 0.878, "nearest_neighbours_A": "2 Mo at 2.72", "height_over_the_clean_slab's_outermost_atom_A": 2.37, "most_displaced_atom_of_the_slab": "Mo, by 0.06 Å", "adatom's_Bader_charge_e": -0.3, "adatom's_Hirshfeld_moment_muB": 0.0, "cell's_moment_muB": 0.2, "change_in_the_work_function_eV": -0.11, "adatom's_rough_share_of_the_motion_along_the_path": 0.99, "atoms_around_the_adatom_A": "Ag 0.00 0.00 0.00; Mo -1.36 0.00 -2.35; Mo 1.40 0.00 -2.34; Mo 0.43 2.21 -3.47; Mo 0.43 -2.21 -3.47; Mo 4.04 0.00 -2.36; Mo -4.04 0.00 -2.37; Mo -2.30 2.22 -3.47; Mo -2.30 -2.23 -3.47"}}, "clean_surface": {"work_function_eV": {"r²SCAN+rVV10": 4.17, "PBEsol": 4.17, "RPBE": 3.91}, "top_layer's_d_band_centre_from_the_Fermi_level_eV": {"r²SCAN+rVV10": {"Mo": -0.21}}, "largest_Hirshfeld_moment_of_an_atom_muB": {"r²SCAN+rVV10": 0.22, "PBEsol": 0.0, "RPBE": 0.0}}, "free_atom": {"moment_muB": {"r²SCAN+rVV10": 1.0, "PBEsol": 1.0, "RPBE": 1.0}}, "notes_on_the_results": {"doubts": ["The clean slab is magnetic in r²SCAN+rVV10 (up to 0.22 μB on an atom), but not in PBEsol and RPBE. That magnetism may be an error of the functional, which its values then carry."]}, "run_times": ["r²SCAN+rVV10 relaxation of a bulk metal in the DFT code (1 atoms): 9 s on 8 vCPUs (AMD EPYC).", "r²SCAN+rVV10 relaxation of a clean slab (84 atoms): 2,131 s on 16 vCPUs (AMD EPYC).", "search for sites and paths on the learned potential PET-MAD-S v1.6.0 (85 atoms): 295 s on 8 vCPUs (AMD EPYC).", "r²SCAN+rVV10 single points that steer the search in the DFT code, 3 runs (85 atoms): 14 to 18 s each on one H100.", "search for sites and paths on the learned potential PET-OMat-S v1.0.0, corrected to the DFT points so far, 3 runs (85 atoms): 103 to 326 s each on 8 vCPUs (AMD EPYC, Intel Xeon).", "r²SCAN+rVV10 points that settle a minimum, and its search for lower states, in the DFT code (85 atoms): 222 s on one H100.", "r²SCAN+rVV10 points that settle a saddle, and its search for lower states, in the DFT code, 2 runs (85 atoms): 129 to 192 s each on one H100.", "r²SCAN+rVV10 single point of a clean slab, with the search for lower states, in the DFT code (84 atoms): 2,612 s on 16 vCPUs (AMD EPYC).", "r²SCAN+rVV10 states of a free atom in the DFT code (1 atoms): 28 s on 8 vCPUs (AMD EPYC).", "r²SCAN+rVV10 single points for the adatom's vibrations in the DFT code, 3 runs (85 atoms): 61 to 69 s each on one H100.", "PBEsol relaxation of a bulk metal in the DFT code (1 atoms): 7 s on 8 vCPUs (AMD EPYC).", "PBEsol relaxation of a clean slab, 2 runs (84 atoms): 53 to 301 s each on 16 vCPUs (AMD EPYC).", "PBEsol single point of a clean slab, with the search for lower states, in the DFT code (84 atoms): 290 s on 16 vCPUs (AMD EPYC).", "PBEsol states of a free atom in the DFT code (1 atoms): 9 s on 8 vCPUs (AMD EPYC).", "PBEsol points that settle a minimum, and its search for lower states, in the DFT code (85 atoms): 41 s on one H100.", "PBEsol points that settle a saddle, and its search for lower states, in the DFT code, 2 runs (85 atoms): 32 to 35 s each on one H100.", "RPBE relaxation of a bulk metal in the DFT code (1 atoms): 7 s on 8 vCPUs (AMD EPYC).", "RPBE relaxation of a clean slab, 2 runs (84 atoms): 43 to 375 s each on 16 vCPUs (AMD EPYC).", "RPBE single point of a clean slab, with the search for lower states, in the DFT code (84 atoms): 322 s on 16 vCPUs (AMD EPYC).", "RPBE states of a free atom in the DFT code (1 atoms): 10 s on 8 vCPUs (AMD EPYC).", "RPBE points that settle a minimum, and its search for lower states, in the DFT code (85 atoms): 37 s on one H100.", "RPBE points that settle a saddle, and its search for lower states, in the DFT code, 2 runs (85 atoms): 36 to 44 s each on one H100."]}